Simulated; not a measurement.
{"formula": "TiSiO4", "space_group": "F-43m", "property": "surface energy and band edges", "of": {"face": "(1 1 1)", "terminations": ["half a plane of O, with Si at 1.62 Å beneath it as cut", "half a plane of O, with Ti at 1.80 Å beneath it as cut"]}, "method": {"name": "r²SCAN on a slab, with HSE06 for the band edges that are marked so", "program": "dft", "known_error": "We haven't tested such a face's values against measurement."}, "notes": ["The cut leaves half of one plane on each side, and a face that ends in a whole plane can have very different values.", "The cut breaks 1.9 Si–O (1.62 Å) and 1.9 Ti–O (1.80 Å) bonds per nm², for the two new faces together.", "The slab's two sides differ, so its energy and stress are their means, and any pair of numbers is in the order of the terminations.", "The slab is bare and stoichiometric. A learned potential (PET-OMat) chose its cut and starting positions, from which r²SCAN relaxed it, with its middle held. A reconstruction may have been missed.", "The remaining notes are on the crystal's structure and ground state.", "In a wide-gap oxide of Ti, V, Nb, Ta, Mo or W, the gap in r²SCAN is typically 0 to 15% below the measured edge of absorption, by our tests."], "caution": "Some of these results are doubtful; see the notes after them.", "structure": {"cell": {"a": 7.89}, "sites": [["Ti", "4a", 0, 0, 0], ["Si", "4c", 0.25, 0.25, 0.25], ["O", "16e", 0.1316, 0.1316, 0.1316]], "relaxed_in": "r²SCAN", "starting_structure": "a calculated one from the Alexandria database", "slab": {"atoms": 60, "thickness_A": 22.8, "surface_cell": {"a": 5.58, "b": 9.66, "gamma": 90.0}}}, "values": {"mean_surface_energy_J_per_m2": 1.37, "ionisation_energy_eV": null, "electron_affinity_eV": null, "mean_tensile_surface_stress_averaged_over_directions_N_per_m": -0.1, "outer_atoms_move_out_from_slab_middle_A": [{"O": -0.19}, {"O": -0.17}]}, "ground_state": {"method": "r²SCAN", "program": "dft", "energy_above_hull_meV_per_atom": 85, "magnetic_order": "none"}, "notes_on_the_results": {"notes": ["Once relaxed, the slab seems to have an electric field inside, which tilts its levels from one face to the other. So its levels are unreliable, and aren't given as values.", "The slab has a gap of at most 0.2 eV, because its faces have states of their own or charge passes between them. Moments or a larger reconstruction could widen the gap and lower the energy."]}, "run_times": {"this_property": ["The learned potential PET-OMat, first guess at the structure, which DFT may not use (6 atoms): 10 s on 4 vCPUs (Intel Xeon).", "The learned potential PET-OMat, screening and relaxations of candidate slabs, 3 runs (at most 128 atoms): from 81 s (1 face) to 5.6 min (7 faces) on 16 vCPUs (AMD EPYC), summing to 9.2 min.", "r²SCAN relaxation in a fixed cell, 2 runs (cell with vacuum): 1.9 min (30 atoms, 9 k-points, 9 steps) and 3.3 min (36 atoms, 6 k-points, 12 steps) on 4 vCPUs (Intel Xeon).", "r²SCAN relaxation in a fixed cell (48 atoms, 9 k-points, cell with vacuum, 31 steps): 2.9 min on 16 vCPUs (AMD EPYC).", "r²SCAN single point, 6 runs: from 5 s (6 atoms, 108 k-points) to 90 s (36 atoms, 18 k-points, cell with vacuum) on 4 vCPUs (AMD EPYC), summing to 3.0 min.", "r²SCAN relaxation in a fixed cell, 3 runs (cell with vacuum): from 25 s (42 atoms, 9 k-points, 7 steps) to 67 s (72 atoms, 9 k-points, 6 steps) on 16 vCPUs (AMD EPYC), summing to 2.6 min.", "r²SCAN single point, 8 runs: from 14 s (42 atoms, 12 k-points, cell with vacuum) to 1.8 min (60 atoms, 60 k-points, cell with vacuum) on 16 vCPUs (AMD EPYC), summing to 5.5 min.", "r²SCAN single point, 3 runs: from 13 s (12 atoms, 72 k-points) to 52 s (36 atoms, 6 k-points, cell with vacuum) on 4 vCPUs (AMD EPYC), summing to 92 s.", "r²SCAN single point with band energies, 3 runs (cell with vacuum): from 41 s (42 atoms, 12 k-points, bands at 22 k-points) to 81 s (72 atoms, 9 k-points, bands at 20 k-points) on 16 vCPUs (AMD EPYC), summing to 3.3 min.", "r²SCAN single point with band energies (6 atoms, 4×4×4 k-mesh, bands at 1 k-point): 5 s on 4 vCPUs (AMD EPYC).", "HSE06 single point (6 atoms, 4×4×4 k-mesh): 5 s on 16 vCPUs (AMD EPYC).", "HSE06 single point, 3 runs (cell with vacuum): from 42 s (30 atoms, 6 k-points) to 57 s (36 atoms, 6 k-points) on 16 vCPUs (AMD EPYC), summing to 2.6 min.", "Together these used 7.7 vCPU-hours.", "These runs were for 3 cuts of its faces together."]}}